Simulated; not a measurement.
{"formula": "Ac4AlTe3", "space_group": "Pm-3m", "property": "Bader charges", "method": {"name": "r²SCAN+rVV10, with Bader's analysis of the density", "program": "our DFT code", "known_error": "In our tests on over 100 crystals, our DFT code's and VASP's mean charges of an element differed by 0.01 e in the median, and by about 0.3 e at most, in perchlorates, where our DFT code's match a calculation with all the electrons."}, "notes": ["Sites are numbered by element in the order of the structure's list, and are given only where an element's atoms differ by 0.05 e or more.", "A Bader charge is not an oxidation state: in a salt it's usually smaller, and in an alloy it also counts how the atoms share the space.", "Our own script averages the atoms' charges, and gives any maximum of the density on a bond between two like atoms of a non-metal or metalloid to those atoms.", "Electrons between the atoms, as in an electride, count as an atom's unless the density has a maximum there.", "The values leave out spin–orbit coupling."], "values": {"mean_charges_e": {"Al": -1.64, "Ac": 1.58, "Te": -1.56}, "charges_of_unlike_sites_e": {"Ac1": 1.72, "Ac2": 1.53}, "mean_basin_volumes_Å3": {"Al": 44.1, "Ac": 29.9, "Te": 45.0}}, "structure": {"cell": {"a": 6.684}, "sites": [["Al", "1a", 0, 0, 0], ["Ac", "1b", 0.5, 0.5, 0.5], ["Ac", "3d", 0.5, 0, 0], ["Te", "3c", 0, 0.5, 0.5]], "relaxed_in": "r²SCAN+rVV10", "starting_structure": "a calculated one from the Alexandria database"}, "ground_state": {"method": "r²SCAN+rVV10", "program": "our DFT code", "energy_above_hull_meV_per_atom": 20, "magnetic_order": "none"}, "run_times": {"this_property": ["Our DFT code, r²SCAN+rVV10 single point with Bader charges (8 atoms, 500 k-points): 51 s on 4 vCPUs (Intel Xeon)."]}}